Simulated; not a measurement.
{"formula": "Rb5TaS4F2", "space_group": "Amm2", "property": "Bader charges", "method": {"name": "r²SCAN+rVV10, with Bader's analysis of the density", "program": "our DFT code", "known_error": "In our tests on over 100 crystals, our DFT code's and VASP's mean charges of an element differed by 0.01 e in the median, and by about 0.3 e at most, in perchlorates, where our DFT code's match a calculation with all the electrons."}, "notes": ["A Bader charge is not an oxidation state: in a salt it's usually smaller, and in an alloy it also counts how the atoms share the space.", "Our own script averages the atoms' charges, and gives any maximum of the density on a bond between two like atoms of a non-metal or metalloid to those atoms.", "The values leave out spin–orbit coupling.", "The remaining notes are on the crystal's structure and ground state.", "The gap in r²SCAN+rVV10 is typically 20 to 30% too narrow, by our tests."], "structure": {"cell": {"a": 8.475, "b": 12.15, "c": 7.314}, "sites": [["Rb", "2a", 0, 0, 0], ["Rb", "8f", 0.2251, 0.2039, 0.3928], ["Ta", "2b", 0.5, 0, 0.8832], ["S", "4c", 0.2793, 0, 0.7039], ["S", "4e", 0.5, 0.1481, 0.0726], ["F", "4d", 0, 0.2054, 0.1263]], "relaxed_in": "r²SCAN+rVV10", "starting_structure": "a calculated one from the Alexandria database"}, "values": {"mean_charges_e": {"Rb": 0.85, "Ta": 2.09, "S": -1.14, "F": -0.88}, "mean_basin_volumes_Å3": {"Rb": 28.3, "Ta": 15.0, "S": 40.2, "F": 19.3}}, "ground_state": {"method": "r²SCAN+rVV10", "program": "our DFT code", "energy_above_hull_meV_per_atom": 67, "magnetic_order": "none"}, "notes_on_the_results": {"notes": ["The basins leave out 5% of the cell, where the density is under 0.001 electrons per bohr³."]}, "run_times": {"this_property": ["Our DFT code, r²SCAN+rVV10 single point with Bader charges (12 atoms, 90 k-points): 39 s on 4 vCPUs (Intel Xeon)."]}}